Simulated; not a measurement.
{"material": "Pd(001) on MgTiO₃(10−14) (ilmenite structure)", "family": "metal films on oxides and halides", "design": {"metal": "Pd(001)", "substrate": "MgTiO3(10-14)"}, "interface": "Pd(001) on MgTiO₃(10−14) (ilmenite structure)", "metal_structure": "fcc", "model": "A clean film on a clean face, at 0 K. It is strained to a common cell with at least six of its atoms to a layer, and never to a smaller one or a multiple of that, even where the two lattices match, so it usually meets the face at many different sites. The work of adhesion is the work to part them, or twice the metal's surface energy if that is less. The contact angle follows from it by the Young–Dupré equation.", "method": "r²SCAN+rVV10 with PAW at 450 eV, in the DFT code. The learned potential PET-MAD searched for the face's reconstruction and the film's placing, and DFT relaxed the lowest that it found, with the ceramic's lower half held and the film's outer layers rigid. There is no dipole correction. Each material's crystal and surface energy, and an insulator's band edges, were calculated once beforehand, and aren't among this design's timed runs.", "check_against_measurements": {"summary": "The work of adhesion was compared with published wetting, mostly read at second hand (Harding 1970, Ogino 1973, Li 1992, Gladkikh 2015, and others). Nearly all is of liquid drops, whose works were divided by 0.78, the median ratio of the liquids' measured tensions to the calculated surface energies. On 46 pairs, changes were 0.73 J/m² off, against 0.84 for predicting none, but changes of substrate alone were no better than predicting none, and Fe, Co and Ni on silica came out about 1 J/m² too low. So the least change is supported only for a change of metal. A single contact angle, fitted to all pairs, does better, at 0.60. Pairs that reacted in the laboratory were left out, though some are allowed here, such as Ti on MgO. The angle was not scored, and the height and the barrier are unchecked. Three pairs that were found later, on Y₂O₃ and BaTiO₃, were missed by 0.4 to 0.6 J/m², and leave those figures nearly as they are. Only 16 of the listed crystals were compared, so the rest are unchecked, as are films of Sb, Bi and compounds.", "properties": {"work of adhesion": {"bar": "missed, with an error in a change of 0.73 J/m² where at most 0.45 was allowed, and 73% of signs right where 80% were needed", "least_change_taken_as_resolved": "0.8 J/m²"}}, "failed": {"a work of adhesion's change between two substrates": "an error in a change of 0.68 J/m², against a bar of 0.45 and 0.60 for predicting no change"}}, "known_limit": "The work to part is the strained film's, while the metal's surface energy is the unstrained one. The contact angle, the cap on the work of adhesion and any interface energy therefore mix the two, and may be biased where the strain changes the film's area by over 5%, as it does in this cell. The size of that bias wasn't calculated.", "warnings": ["There is no Hubbard U, and no spin unless the metal is a magnet, so electrons that pass to the oxide's cations are poorly described."], "work_of_adhesion_J_per_m2": 1.14, "work_to_part_J_per_m2": 1.14, "work_to_part_before_sides_relax_J_per_m2": 1.39, "work_to_part_by_PET_MAD_J_per_m2": 0.69, "given_back_as_sides_relax_J_per_m2": {"film": 0.05, "ceramic": 0.2}, "contact_angle_degrees": 117, "metal_surface_energy_J_per_m2": 2.1, "ceramic_surface_energy_mean_of_both_faces_J_per_m2": 1.35, "first_layer_above_highest_ceramic_atom_angstrom": 1.62, "first_layer_to_nearest_ceramic_atom": {"Pd–O": {"least_angstrom": 2.06, "mean_angstrom": 2.61, "film_atoms": 16, "film_atoms_near_the_least": 8, "near_means_within_angstrom": 0.35}, "Pd–Mg": {"least_angstrom": 2.75, "mean_angstrom": 3.41, "film_atoms": 16, "film_atoms_near_the_least": 3, "near_means_within_angstrom": 0.35}, "Pd–Ti": {"least_angstrom": 2.75, "mean_angstrom": 3.45, "film_atoms": 16, "film_atoms_near_the_least": 4, "near_means_within_angstrom": 0.35}}, "in_the_top_angstrom_of_a_cell_of_the_bare_face": "3 O and 1 Ti", "area_angstrom2": 112.4, "film_principal_strains": [-0.0281, -0.0456], "angle_as_laid_between_film_shortest_in_plane_bond_and_face_shortest_repeat_degrees": 44.5, "k_mesh": [4, 2, 1], "electron_barrier_with_HSE06_edges_eV": 1.78, "ceramic_HSE06_gap_on_its_mesh_eV": 5.34, "barrier_range_over_the_middle_atoms_eV": 0.19, "barrier_definition": "The bulk's HSE06 conduction edge, lined up on the electrostatic potential at the slab's middle atoms, less the slab's r²SCAN+rVV10 Fermi level. The range is the span of those atoms' line-ups. That span is between single sites of a thin, relaxed slab, and isn't the mean's error. In 173 test designs the innermost atoms alone moved the mean by at most about 0.25 eV.", "bulk_HSE06_and_r2SCAN_edges_seconds_on_16_CPUs": 20, "crystals": ["MgTiO₃ is indexed in R-3, with a = 5.043 Å, c = 13.833 Å, as DFT relaxed it. It started from the Crystallography Open Database's entry 9003758, which PET-MAD relaxed first."], "structure_relaxed_by_PET_MAD": {"cell_angstrom": [[-6.145, 4.172, 0.0], [-8.499, -12.517, 0.0], [0.0, 0.0, 29.3]], "elements": ["O", "O", "O", "O", "O", "O", "O", "O", "O", "Mg", "Mg", "Mg", "Ti", "Ti", "Ti", "Ti", "Ti", "Ti", "Mg", "Mg", "Mg", "O", "O", "O", "O", "O", "O", "O", "O", "O", "O", "O", "O", "O", "O", "O", "O", "O", "O", "Mg", "Mg", "Mg", "Ti", "Ti", "Ti", "Ti", "Ti", "Ti", "Mg", "Mg", "Mg", "O", "O", "O", "O", "O", "O", "O", "O", "O", "O", "O", "O", "O", "O", "O", "O", "O", "O", "Mg", "Mg", "Mg", "Ti", "Ti", "Ti", "Ti", "Ti", "Ti", "Mg", "Mg", "Mg", "O", "O", "O", "O", "O", "O", "O", "O", "O", "O", "O", "O", "O", "O", "O", "O", "O", "O", "Mg", "Mg", "Mg", "Ti", "Ti", "Ti", "Ti", "Ti", "Ti", "Mg", "Mg", "Mg", "O", "O", "O", "O", "O", "O", "O", "O", "O", "Pd", "Pd", "Pd", "Pd", "Pd", "Pd", "Pd", "Pd", "Pd", "Pd", "Pd", "Pd", "Pd", "Pd", "Pd", "Pd", "Pd", "Pd", "Pd", "Pd", "Pd", "Pd", "Pd", "Pd", "Pd", "Pd", "Pd", "Pd", "Pd", "Pd", "Pd", "Pd", "Pd", "Pd", "Pd", "Pd", "Pd", "Pd", "Pd", "Pd", "Pd", "Pd", "Pd", "Pd", "Pd", "Pd", "Pd", "Pd", "Pd", "Pd", "Pd", "Pd", "Pd", "Pd", "Pd", "Pd", "Pd", "Pd", "Pd", "Pd", "Pd", "Pd", "Pd", "Pd"], "positions_angstrom": [[-6.6, -5.894, 5.5], [-3.767, -1.721, 5.5], [-9.433, -10.066, 5.5], [-9.296, -5.127, 6.184], [-6.463, -0.955, 6.184], [-12.129, -9.3, 6.184], [-4.207, -4.221, 6.15], [-1.374, -0.049, 6.15], [-7.04, -8.394, 6.15], [-11.251, -4.447, 6.618], [-8.418, -0.275, 6.618], [-14.084, -8.62, 6.618], [-8.094, -6.502, 6.478], [-5.261, -2.33, 6.478], [-10.927, -10.675, 6.478], [-5.502, -5.304, 6.797], [-2.669, -1.131, 6.797], [-8.335, -9.476, 6.797], [-8.574, -3.455, 7.056], [-5.741, 0.718, 7.056], [-11.407, -7.627, 7.056], [-6.582, -3.632, 7.119], [-3.748, 0.54, 7.119], [-9.414, -7.805, 7.119], [-10.54, -2.712, 7.176], [-7.707, 1.461, 7.176], [-13.373, -6.884, 7.176], [-7.184, -6.106, 8.0], [-4.351, -1.933, 8.0], [-10.017, -10.278, 8.0], [-8.418, -1.578, 8.139], [-5.585, 2.595, 8.139], [-11.251, -5.75, 8.139], [-4.951, -4.915, 8.873], [-2.118, -0.743, 8.873], [-7.784, -9.088, 8.873], [-8.975, -4.065, 8.94], [-6.142, 0.107, 8.94], [-11.808, -8.238, 8.94], [-6.964, -4.394, 9.203], [-4.131, -0.222, 9.203], [-9.797, -8.567, 9.203], [-10.104, -2.263, 9.178], [-7.271, 1.909, 9.178], [-12.937, -6.436, 9.178], [-10.235, -5.245, 9.631], [-7.402, -1.072, 9.631], [-4.57, 3.1, 9.631], [-7.176, -7.305, 9.638], [-4.343, -3.133, 9.638], [-10.009, -11.478, 9.638], [-11.334, -3.472, 9.895], [-8.5, 0.7, 9.895], [-14.166, -7.645, 9.895], [-6.386, -2.596, 9.95], [-3.553, 1.576, 9.95], [-9.219, -6.769, 9.95], [-9.06, -1.806, 10.678], [-6.227, 2.367, 10.678], [-11.893, -5.978, 10.678], [-7.022, -5.563, 10.856], [-4.19, -1.39, 10.856], [-9.855, -9.735, 10.856], [-9.692, -4.782, 11.602], [-6.863, -0.61, 11.605], [-12.523, -8.954, 11.596], [-4.751, -3.89, 11.634], [-1.926, 0.284, 11.633], [-7.583, -8.058, 11.632], [-11.735, -4.228, 11.89], [-8.906, -0.059, 11.89], [-6.076, 4.127, 11.867], [-8.674, -6.3, 11.928], [-5.847, -2.136, 11.927], [-11.51, -10.476, 11.929], [-5.991, -5.087, 12.34], [-3.179, -0.902, 12.345], [-8.834, -9.247, 12.33], [-9.085, -2.98, 12.33], [-6.258, 1.192, 12.328], [-11.92, -7.149, 12.323], [-7.091, -3.331, 12.626], [-4.264, 0.861, 12.649], [-9.926, -7.487, 12.633], [-4.971, -6.605, 12.65], [-2.161, -2.431, 12.678], [-7.816, -10.768, 12.633], [-7.66, -5.826, 13.438], [-4.82, -1.632, 13.422], [-10.493, -9.992, 13.428], [-8.922, -1.248, 13.549], [-6.077, 2.93, 13.509], [-11.747, -5.415, 13.555], [-5.503, -4.644, 14.362], [-2.682, -0.444, 14.369], [-8.358, -8.81, 14.344], [-9.478, -3.769, 14.388], [-6.66, 0.453, 14.378], [-12.32, -7.896, 14.33], [-7.495, -4.024, 14.577], [-4.675, 0.197, 14.603], [-10.357, -8.194, 14.559], [-4.434, -6.195, 14.645], [-1.622, -2.001, 14.639], [-7.289, -10.356, 14.614], [-10.784, -4.962, 15.066], [-7.904, -0.826, 15.039], [-5.116, 3.406, 14.99], [-7.686, -7.087, 15.06], [-4.855, -2.876, 15.044], [-2.011, 1.297, 15.1], [-5.688, -7.37, 15.274], [-2.868, -3.125, 15.388], [-8.527, -11.524, 15.287], [-6.825, -2.259, 15.26], [-3.976, 1.964, 15.362], [-9.704, -6.478, 15.397], [-9.496, -1.496, 16.046], [-6.648, 2.727, 15.994], [-12.387, -5.699, 16.05], [-9.174, 4.153, 17.677], [-6.53, 4.498, 17.722], [-11.591, 0.722, 17.736], [-9.101, 1.518, 17.587], [-6.416, 1.658, 17.759], [-10.009, 6.652, 17.532], [-13.436, -2.056, 17.667], [-10.849, -1.811, 17.773], [-8.191, -1.03, 17.798], [-11.668, 3.334, 17.526], [-15.879, -5.493, 17.566], [-13.306, -4.728, 17.717], [-10.566, -4.443, 17.794], [-14.182, 0.445, 17.731], [-12.4, -7.363, 17.673], [-15.901, -2.832, 17.522], [-10.858, 5.023, 19.73], [-8.274, 5.603, 19.769], [-12.941, 1.946, 19.786], [-10.343, 2.449, 19.761], [-7.757, 2.992, 19.762], [-5.122, 3.465, 19.764], [-15.1, -1.223, 19.771], [-12.508, -0.678, 19.823], [-9.902, -0.144, 19.79], [-7.301, 0.367, 19.83], [-17.208, -4.328, 19.698], [-14.649, -3.813, 19.739], [-12.044, -3.28, 19.785], [-9.411, -2.77, 19.84], [-14.171, -6.433, 19.748], [-11.567, -5.908, 19.816], [-9.312, 4.014, 21.854], [-6.714, 4.535, 21.854], [-11.437, 0.884, 21.854], [-8.838, 1.406, 21.854], [-6.24, 1.927, 21.854], [-9.786, 6.621, 21.854], [-13.562, -2.245, 21.854], [-10.963, -1.724, 21.854], [-8.364, -1.202, 21.854], [-11.911, 3.492, 21.854], [-15.686, -5.374, 21.854], [-13.088, -4.853, 21.854], [-10.489, -4.331, 21.854], [-14.036, 0.363, 21.854], [-12.614, -7.461, 21.854], [-16.16, -2.767, 21.854], [-10.849, 5.057, 23.8], [-8.25, 5.578, 23.8], [-12.974, 1.927, 23.8], [-10.375, 2.449, 23.8], [-7.776, 2.97, 23.8], [-5.177, 3.492, 23.8], [-15.098, -1.202, 23.8], [-12.5, -0.68, 23.8], [-9.901, -0.159, 23.8], [-7.302, 0.363, 23.8], [-17.223, -4.331, 23.8], [-14.624, -3.81, 23.8], [-12.026, -3.288, 23.8], [-9.427, -2.767, 23.8], [-14.15, -6.418, 23.8], [-11.552, -5.896, 23.8]]}, "structure_relaxed_by_DFT": {"cell_angstrom": [[-6.145, 4.172, 0.0], [-8.499, -12.517, 0.0], [0.0, 0.0, 29.3]], "elements": ["O", "O", "O", "O", "O", "O", "O", "O", "O", "Mg", "Mg", "Mg", "Ti", "Ti", "Ti", "Ti", "Ti", "Ti", "Mg", "Mg", "Mg", "O", "O", "O", "O", "O", "O", "O", "O", "O", "O", "O", "O", "O", "O", "O", "O", "O", "O", "Mg", "Mg", "Mg", "Ti", "Ti", "Ti", "Ti", "Ti", "Ti", "Mg", "Mg", "Mg", "O", "O", "O", "O", "O", "O", "O", "O", "O", "O", "O", "O", "O", "O", "O", "O", "O", "O", "Mg", "Mg", "Mg", "Ti", "Ti", "Ti", "Ti", "Ti", "Ti", "Mg", "Mg", "Mg", "O", "O", "O", "O", "O", "O", "O", "O", "O", "O", "O", "O", "O", "O", "O", "O", "O", "O", "Mg", "Mg", "Mg", "Ti", "Ti", "Ti", "Ti", "Ti", "Ti", "Mg", "Mg", "Mg", "O", "O", "O", "O", "O", "O", "O", "O", "O", "Pd", "Pd", "Pd", "Pd", "Pd", "Pd", "Pd", "Pd", "Pd", "Pd", "Pd", "Pd", "Pd", "Pd", "Pd", "Pd", "Pd", "Pd", "Pd", "Pd", "Pd", "Pd", "Pd", "Pd", "Pd", "Pd", "Pd", "Pd", "Pd", "Pd", "Pd", "Pd", "Pd", "Pd", "Pd", "Pd", "Pd", "Pd", "Pd", "Pd", "Pd", "Pd", "Pd", "Pd", "Pd", "Pd", "Pd", "Pd", "Pd", "Pd", "Pd", "Pd", "Pd", "Pd", "Pd", "Pd", "Pd", "Pd", "Pd", "Pd", "Pd", "Pd", "Pd", "Pd"], "positions_angstrom": [[-6.6, -5.894, 5.5], [-3.767, -1.721, 5.5], [-9.433, -10.066, 5.5], [-9.296, -5.127, 6.184], [-6.463, -0.955, 6.184], [-12.129, -9.3, 6.184], [-4.207, -4.221, 6.15], [-1.374, -0.049, 6.15], [-7.04, -8.394, 6.15], [-11.251, -4.447, 6.618], [-8.418, -0.275, 6.618], [-14.084, -8.62, 6.618], [-8.094, -6.502, 6.478], [-5.261, -2.33, 6.478], [-10.927, -10.675, 6.478], [-5.502, -5.304, 6.797], [-2.669, -1.131, 6.797], [-8.335, -9.476, 6.797], [-8.574, -3.455, 7.056], [-5.741, 0.718, 7.056], [-11.407, -7.627, 7.056], [-6.582, -3.632, 7.119], [-3.748, 0.54, 7.119], [-9.414, -7.805, 7.119], [-10.54, -2.712, 7.176], [-7.707, 1.461, 7.176], [-13.373, -6.884, 7.176], [-7.184, -6.106, 8.0], [-4.351, -1.933, 8.0], [-10.017, -10.278, 8.0], [-8.418, -1.578, 8.139], [-5.585, 2.595, 8.139], [-11.251, -5.75, 8.139], [-4.951, -4.915, 8.873], [-2.118, -0.743, 8.873], [-7.784, -9.088, 8.873], [-8.975, -4.065, 8.94], [-6.142, 0.107, 8.94], [-11.808, -8.238, 8.94], [-6.964, -4.394, 9.203], [-4.131, -0.222, 9.203], [-9.797, -8.567, 9.203], [-10.104, -2.263, 9.178], [-7.271, 1.909, 9.178], [-12.937, -6.436, 9.178], [-10.235, -5.245, 9.631], [-7.402, -1.072, 9.631], [-4.57, 3.1, 9.631], [-7.176, -7.305, 9.638], [-4.343, -3.133, 9.638], [-10.009, -11.478, 9.638], [-11.334, -3.472, 9.895], [-8.5, 0.7, 9.895], [-14.166, -7.645, 9.895], [-6.386, -2.596, 9.95], [-3.553, 1.576, 9.95], [-9.219, -6.769, 9.95], [-9.06, -1.806, 10.678], [-6.227, 2.367, 10.678], [-11.893, -5.978, 10.678], [-7.022, -5.563, 10.856], [-4.19, -1.39, 10.856], [-9.855, -9.735, 10.856], [-9.691, -4.781, 11.585], [-6.859, -0.606, 11.59], [-12.52, -8.954, 11.582], [-4.748, -3.891, 11.617], [-1.924, 0.28, 11.619], [-7.58, -8.062, 11.614], [-11.738, -4.232, 11.897], [-8.907, -0.057, 11.892], [-6.077, 4.12, 11.875], [-8.671, -6.3, 11.925], [-5.843, -2.132, 11.924], [-11.504, -10.477, 11.927], [-5.986, -5.082, 12.335], [-3.171, -0.903, 12.346], [-8.822, -9.248, 12.328], [-9.082, -2.986, 12.321], [-6.251, 1.185, 12.33], [-11.912, -7.157, 12.316], [-7.093, -3.33, 12.602], [-4.258, 0.857, 12.638], [-9.924, -7.491, 12.616], [-4.974, -6.611, 12.627], [-2.156, -2.435, 12.662], [-7.812, -10.78, 12.618], [-7.662, -5.829, 13.424], [-4.817, -1.64, 13.412], [-10.486, -9.995, 13.417], [-8.923, -1.248, 13.52], [-6.063, 2.918, 13.496], [-11.745, -5.429, 13.528], [-5.502, -4.651, 14.321], [-2.668, -0.455, 14.344], [-8.336, -8.813, 14.311], [-9.478, -3.767, 14.329], [-6.655, 0.447, 14.351], [-12.309, -7.907, 14.307], [-7.504, -4.024, 14.553], [-4.671, 0.185, 14.607], [-10.342, -8.196, 14.547], [-4.436, -6.208, 14.611], [-1.617, -2.019, 14.632], [-7.275, -10.366, 14.594], [-10.762, -4.972, 15.038], [-7.906, -0.837, 15.015], [-5.096, 3.392, 14.973], [-7.676, -7.089, 15.056], [-4.866, -2.896, 15.036], [-2.003, 1.286, 15.074], [-5.683, -7.384, 15.234], [-2.873, -3.148, 15.343], [-8.52, -11.532, 15.256], [-6.831, -2.27, 15.218], [-3.964, 1.951, 15.325], [-9.693, -6.487, 15.356], [-9.495, -1.511, 16.0], [-6.645, 2.748, 15.97], [-12.356, -5.717, 16.008], [-9.299, 4.032, 17.662], [-6.702, 4.565, 17.614], [-11.484, 0.853, 17.723], [-8.947, 1.433, 17.544], [-6.268, 1.783, 17.75], [-9.82, 6.607, 17.486], [-13.533, -2.163, 17.686], [-10.986, -1.721, 17.668], [-8.274, -1.165, 17.734], [-11.82, 3.418, 17.512], [-15.746, -5.384, 17.56], [-13.164, -4.761, 17.688], [-10.478, -4.336, 17.702], [-14.05, 0.368, 17.638], [-12.546, -7.462, 17.645], [-16.048, -2.772, 17.5], [-10.845, 5.057, 19.696], [-8.263, 5.592, 19.687], [-12.961, 1.94, 19.723], [-10.36, 2.459, 19.701], [-7.773, 2.98, 19.686], [-5.151, 3.503, 19.677], [-15.099, -1.21, 19.713], [-12.497, -0.674, 19.737], [-9.896, -0.144, 19.721], [-7.302, 0.359, 19.722], [-17.211, -4.339, 19.642], [-14.636, -3.81, 19.678], [-12.023, -3.278, 19.724], [-9.419, -2.765, 19.725], [-14.169, -6.419, 19.687], [-11.547, -5.913, 19.696], [-9.311, 4.016, 21.75], [-6.712, 4.537, 21.75], [-11.436, 0.886, 21.75], [-8.837, 1.408, 21.75], [-6.238, 1.93, 21.75], [-9.785, 6.624, 21.75], [-13.56, -2.243, 21.75], [-10.962, -1.721, 21.75], [-8.363, -1.2, 21.75], [-11.91, 3.494, 21.75], [-15.685, -5.372, 21.75], [-13.086, -4.851, 21.75], [-10.488, -4.329, 21.75], [-14.034, 0.365, 21.75], [-12.612, -7.458, 21.75], [-16.159, -2.764, 21.75], [-10.847, 5.059, 23.696], [-8.249, 5.58, 23.696], [-12.972, 1.93, 23.696], [-10.373, 2.451, 23.696], [-7.775, 2.973, 23.696], [-5.176, 3.494, 23.696], [-15.097, -1.2, 23.696], [-12.498, -0.678, 23.696], [-9.899, -0.157, 23.696], [-7.301, 0.365, 23.696], [-17.222, -4.329, 23.696], [-14.623, -3.808, 23.696], [-12.024, -3.286, 23.696], [-9.425, -2.764, 23.696], [-14.149, -6.415, 23.696], [-11.55, -5.894, 23.696]]}, "run_times": ["search of a film's placings with PET-MAD (184 atoms): 117 s on 16 vCPUs (AMD EPYC).", "r²SCAN+rVV10 relaxation of a slab, 5 runs (64 to 184 atoms): 69 to 1,375 s each on 16 vCPUs (AMD EPYC, Intel Xeon).", "r²SCAN+rVV10 levels of a slab (184 atoms): 209 s on 16 vCPUs (AMD EPYC)."]}